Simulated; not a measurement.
{"formula": "Ba6TeSe3S2", "space_group": "C2/m", "property": "electronic permittivity and Born charges", "method": {"name": "HSE06 perturbation theory, with the ions held, on the structure from r²SCAN+rVV10", "program": "dft", "known_error": "In our tests of HSE06 on 19 crystals without moments, the electronic permittivity was typically 2% from the measured one, and at worst 35% too low."}, "notes": ["The indices and the reflectance, at normal incidence, hold well below the gap and above the vibrations, and the polarisability is by Clausius and Mossotti's relation. A single permittivity is a mean over directions, and the single index and the reflectance follow from the mean electronic permittivity. The principal indices are listed lowest first, and the birefringence is their spread.", "Tensors have x along a and y in the plane of a and b, and a Born tensor is that of the atom at its site's listed position, with a row for each direction of the field. An element's sites are numbered in the structure's order.", "The structure's stability wasn't tested in HSE06.", "The values leave out spin–orbit coupling.", "The remaining notes are on the crystal's structure and ground state.", "The gap in r²SCAN+rVV10 is typically 20 to 30% too narrow, by our tests.", "With spin–orbit coupling a gap in r²SCAN+rVV10 is usually too narrow, so it needn't be nearer the real one than the gap without."], "caution": "Some of these results are doubtful; see the notes after them.", "values": {"electronic_permittivity": 4.67, "refractive_index": 2.16, "principal_refractive_indices": [2.159, 2.161, 2.164], "birefringence": 0.005, "reflectance_below_the_gap": 0.135, "electronic_polarisability_Å3_per_formula_unit": 56.9, "electronic_permittivity_tensor": [[4.66, 0, 0], [0, 4.68, 0], [0, 0, 4.67]], "born_charges_e": [{"site": "Ba1", "mean": 2.57, "tensor": [[2.56, 0, -0.01], [0, 2.55, 0], [-0.02, 0, 2.59]]}, {"site": "Ba2", "mean": 2.53, "tensor": [[2.63, 0, 0.05], [0, 2.48, 0], [0.06, 0, 2.47]]}, {"site": "Ba3", "mean": 2.52, "tensor": [[2.43, 0, -0.03], [0, 2.56, 0], [-0.03, 0, 2.56]]}, {"site": "Te", "mean": -2.36, "tensor": [[-2.31, 0, 0.01], [0, -2.39, 0], [-0.01, 0, -2.39]]}, {"site": "Se1", "mean": -2.56, "tensor": [[-2.39, 0, 0.05], [0, -2.65, 0], [0.08, 0, -2.63]]}, {"site": "Se2", "mean": -2.51, "tensor": [[-2.6, 0, -0.03], [0, -2.47, 0], [-0.04, 0, -2.47]]}, {"site": "S", "mean": -2.64, "tensor": [[-2.67, 0, -0.01], [0, -2.61, 0], [0, 0, -2.64]]}]}, "structure": {"cell": {"a": 20.36, "b": 4.671, "c": 9.36, "beta": 103.25}, "sites": [["Ba", "4i", 0.1692, 0, 0.5786], ["Ba", "4i", 0.1714, 0, 0.0923], ["Ba", "4i", 0.4971, 0, 0.7367], ["Te", "2a", 0, 0, 0], ["Se", "2c", 0, 0, 0.5], ["Se", "4i", 0.3349, 0, 0.169], ["S", "4i", 0.3315, 0, 0.6632]], "relaxed_in": "r²SCAN+rVV10", "starting_structure": "a calculated one from the Alexandria database"}, "ground_state": {"method": "r²SCAN+rVV10", "program": "dft", "energy_above_hull_meV_per_atom": 25, "magnetic_order": "none"}, "notes_on_the_results": {"notes": ["Those differ slightly, which adds to the error of any difference between the runs, and can by itself fail a check.", "The field's k-mesh was a little too coarse. So HSE06's response is corrected by two thirds of the change that r²SCAN shows from that mesh to a converged one, since HSE06's electronic permittivity changed by about that share in our tests. Uncorrected, the mean electronic permittivity is 4.59."]}, "run_times": {"this_property": ["HSE06 single point (12 atoms, 15 k-points): 18 s on 16 vCPUs (Intel Xeon).", "HSE06 DFPT permittivity and Born charges with their ground state (12 atoms, 15 k-points): 11 min on 32 vCPUs (Intel Xeon).", "r²SCAN DFPT permittivity and Born charges with their ground state (12 atoms, 15 k-points): 64 s on 16 vCPUs (Intel Xeon).", "r²SCAN DFPT permittivity and Born charges with their ground state (12 atoms, 36 k-points, further k-points of its own for the field's response): 44 s on 16 vCPUs (AMD EPYC).", "Together these used 6.2 vCPU-hours."]}}